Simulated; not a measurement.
{"material": "amorphous Zr₂Al₂O₇", "defect": "electrons trapped by the film itself, singly and as a closed-shell pair", "method": "These results are calculated by density functional theory, in the hybrid HSE06 unless a key names another functional. The film is modelled by 6 periodic cells, with no surface, which were chosen from 8 for a low energy and a wide gap. First the learned potential PET-MAD-S 1.6 quenched them from the melt at about 60 K/ps, with springs to keep hot anions from pairing. r²SCAN then aged each by keeping whichever of over 100 local disturbances lowered it, and r²SCAN+rVV10 relaxed it to zero stress. Plain r²SCAN then relaxed its atoms once more. Each site is one cell, with the deepest trap that was found in it at each charge. A pair can lie elsewhere than a single carrier, or switch several bonds, so U needn't be one trap's. Our plane-wave PAW DFT code relaxed each charge at fixed volume and spin, first in r²SCAN (500 eV) from distorted starts and from the neighbouring charges' structures, and then in HSE06 (450 eV) from the best of those, at Γ. Spin–orbit coupling and zero-point motion are left out. Charged cells have Kumagai and Oba's correction, and vertical levels that of Gake et al., both in our own code, with the film's dielectric constants from perturbation theory in r²SCAN, at Γ in one to three of its cells.", "known_error": "In our tests, mostly on vacancies, H and main-group guests in oxides and nitrides, a site's thermodynamic level in HSE06 moved by 0.05 eV in VASP at the same structures (root mean square), by 0.2 in a cell four times as large, and by 0.2 with 60% more starts, which moved a mean of six sites by 0.1. Most hardly moved, and a few by 1 eV or more. Those starts moved HSE06's vertical levels by 0.4 eV, and formation energies in both HSE06 and r²SCAN by 0.2, apart from two sites in Si₃N₄. Where we compared them, HSE06's gaps of such cells lay from about 1.5 eV under measured ones (SiO₂ and AlN) to about 1 over (Nb₂O₅), so whether a level near an edge is in a real film's gap isn't settled.", "check_against_measurements": "In HSE06, eleven vertical levels in amorphous oxides were 0.9 eV from measured absorption, photoemission and detrapping energies (root mean square), which misses our bar of 0.6, though an absorption also has the attraction that these leave out. The error in a change was 1.2 eV, against 2.1 for predicting none. HSE06's thermodynamic levels in two silicate glasses failed against redox potentials in melts: under 80% of pairs were in order, and changes were worse than predicting none. A melt compensates each charge and these cells don't, and the errors follow the defect's charge, by about 1 eV for each unit.", "definitions": "A level is the Fermi level at which two relaxed charges are equal in energy, whatever barrier lies between them. A vertical level keeps the atoms of its first charge, and has no attraction between electron and hole. Each method's edges are its own highest filled and lowest empty levels of the same cell with nothing added. They can be tail states, and they and the film's own traps can lie on the miscoordinated atoms that a fast quench leaves. U is the level at which a charge gains an electron less that at which it loses one. A carrier counts as spread if under about half of it lies in a sphere of 15 atoms' volume. So small a cell can't hold a shallow, hydrogen-like state. A state with no unpaired electron is spin-restricted. Each method has its own state of each charge, which is the lowest that it found, except that one with a spread carrier has to be 0.7 eV lower to count. Charges that weren't tried can be lower, as the film itself can trap further carriers. A bond is any contact within 0.45 Å of the covalent radii's sum that no third atom bridges at over 80°. An atom's spin or share is that in its Voronoi cell.", "charges_tried": ["0", "−1", "−2"], "site": "2 of 6", "the_host_cells_atoms_by_number_of_bonds_in_r2scan": {"Al": {"4": 7, "5": 10, "6": 3}, "O": {"2": 1, "3": 44, "4": 24, "5": 1}, "Zr": {"5": 1, "6": 4, "7": 10, "8": 5}}, "structure_before_relaxing_made_from_the_r2scan_host": {"lattice_angstrom": [[10.906, -0.056, -0.169], [-0.057, 10.584, 0.031], [-0.17, 0.031, 10.558]], "positions_angstrom": {"Al1": [3.55, 3.93, 9.39], "Al2": [6.1, 5.06, 1.66], "Al3": [6.37, 8.73, 8.16], "Al4": [2.34, 6.41, 5.36], "Al5": [7.37, 2.56, -0.12], "Al6": [3.26, 8.27, 7.89], "Al7": [9.19, 10.02, 7.3], "Al8": [7.34, 7.09, 10.39], "Al9": [6.21, 3.18, 7.43], "Al10": [3.85, 9.82, 2.45], "Al11": [1.69, 1.82, 9.35], "Al12": [5.55, 7.2, 3.31], "Al13": [10.15, 10.46, 10.35], "Al14": [8.52, 5.2, 7.94], "Al15": [10.39, 1.71, 5.35], "Al16": [9.75, 10.48, 2.83], "Al17": [2.32, 9.44, 0.17], "Al18": [3.51, 9.02, 5.2], "Al19": [0.51, 7.87, 9.12], "Al20": [1.7, 11.08, 6.83], "O21": [8.63, 7.05, 11.61], "O22": [9.28, 9.27, 5.56], "O23": [7.06, 4.76, 7.01], "O24": [3.32, 0.02, 4.25], "O25": [10.43, 8.75, 7.73], "O26": [4.67, 5.93, 2.3], "O27": [8.99, 6.41, 6.73], "O28": [6.18, 1.02, -0.25], "O29": [7.41, 1.8, 1.68], "O30": [6.36, 7.21, 7.3], "O31": [5.49, 0.22, 2.3], "O32": [6.04, 6.27, 0.26], "O33": [1.94, 3.55, 8.69], "O34": [9.99, 4.17, 8.03], "O35": [9.24, 3.93, 2.27], "O36": [2.39, 9.46, 6.8], "O37": [4.09, 9.04, 0.71], "O38": [6.7, 1.2, 4.71], "O39": [6.93, 7.88, 4.49], "O40": [4.21, 8.38, 3.57], "O41": [0.64, 4.02, 0.69], "O42": [9.15, 10.62, 1.08], "O43": [0.5, 9.16, -0.08], "O44": [4.7, 9.33, 8.39], "O45": [0.96, 0.86, 5.25], "O46": [6.14, 3.69, 0.49], "O47": [4.06, 6.75, 8.67], "O48": [0.84, 3.34, 3.15], "O49": [7.54, 2.78, 8.6], "O50": [1.65, 8.02, 4.74], "O51": [10.92, 3.38, 5.59], "O52": [9.26, 1.2, 6.61], "O53": [9.32, 6.59, 4.29], "O54": [0.67, 1.4, 7.9], "O55": [0.88, 6.72, 7.64], "O56": [3.35, 5.02, 0.09], "O57": [2.49, 0.24, 9.57], "O58": [-0.05, 6.53, 10.08], "O59": [3.41, 3.38, 2.35], "O60": [6.54, 8.3, 1.95], "O61": [11.32, 0.77, 2.28], "O62": [11.07, 1.51, 10.19], "O63": [7.11, 5.95, 2.95], "O64": [2.27, 8.2, 9.41], "O65": [4.89, 4.11, 8.3], "O66": [5.38, 5.88, 4.95], "O67": [2.07, 9.42, 2.02], "O68": [2.35, 6.92, 1.37], "O69": [2.64, 5.55, 3.83], "O70": [3.66, 2.33, 10.12], "O71": [8.97, 2.99, 10.47], "O72": [9.2, 0.17, 8.93], "O73": [9.46, 1.5, 3.8], "O74": [3.62, 7.45, 6.23], "O75": [7.02, 8.71, 9.83], "O76": [3.27, 2.56, 4.76], "O77": [5.43, 3.31, 5.74], "O78": [3.28, 1.29, 7.22], "O79": [8.42, 4.11, 4.71], "O80": [0.2, 5.95, 2.46], "O81": [8.19, 5.76, 9.53], "O82": [10.3, 8.76, 2.85], "O83": [5.84, 3.52, 2.98], "O84": [8.05, 9.89, 3.18], "O85": [5.15, 9.82, 5.7], "O86": [5.7, 1.45, 7.48], "O87": [7.44, 9.72, 7.21], "O88": [2.92, 5.02, 6.4], "O89": [0.59, 5.84, 5.43], "O90": [3.26, 0.96, 1.84], "Zr91": [4.24, 4.26, 4.19], "Zr92": [4.08, 6.97, 0.2], "Zr93": [8.42, 7.77, 2.87], "Zr94": [4.92, 5.83, 7.11], "Zr95": [7.63, 2.58, 3.56], "Zr96": [2.12, 1.52, 3.42], "Zr97": [1.18, 7.86, 2.78], "Zr98": [10.49, 2.47, 1.46], "Zr99": [7.51, 5.91, 5.24], "Zr100": [4.69, 1.32, 5.65], "Zr101": [6.97, 10.15, 1.22], "Zr102": [7.13, 9.82, 5.18], "Zr103": [10.48, 7.59, 5.98], "Zr104": [9.57, 2.16, 8.51], "Zr105": [4.47, 0.68, 8.89], "Zr106": [0.96, 4.65, 7.22], "Zr107": [4.93, 2.12, 1.46], "Zr108": [10.36, 4.63, 3.93], "Zr109": [2.13, 4.92, 1.82], "Zr110": [9.77, 5.38, 10.95]}}, "gap_in_hse06_ev": 5.45, "gap_in_r2scan_ev": 4.21, "levels": [{"charges": "0/−1", "above_valence_edge_in_hse06_ev": 4.76, "below_conduction_edge_in_hse06_ev": 0.68, "above_valence_edge_in_r2scan_ev": 3.89}, {"charges": "−1/−2", "above_valence_edge_in_hse06_ev": 4.65, "below_conduction_edge_in_hse06_ev": 0.79, "above_valence_edge_in_r2scan_ev": 3.93}, {"charges": "0/−2", "above_valence_edge_in_hse06_ev": 4.71, "below_conduction_edge_in_hse06_ev": 0.74, "above_valence_edge_in_r2scan_ev": 3.91}], "vertical_levels": [{"from_charge": "−1", "to_charge": "0", "above_valence_edge_in_hse06_ev": 3.6, "below_conduction_edge_in_hse06_ev": 1.84}, {"from_charge": "−2", "to_charge": "−1", "above_valence_edge_in_hse06_ev": 3.61, "below_conduction_edge_in_hse06_ev": 1.84}], "u_by_charge_in_hse06_ev": {"−1": -0.11}, "states_in_hse06": [{"charge": "0", "unpaired_electrons": 0, "lowest_of_the_charges_tried_at_fermi_levels": "below 4.71 eV", "unpaired_electrons_tried_in_either_method": [0], "starts": {"HSE06": 1, "r²SCAN": 2}, "largest_force_ev_per_angstrom": 0.031}, {"charge": "−1", "unpaired_electrons": 1, "carriers": "bound", "correction_included_in_hse06_ev": 0.1, "atoms_with_most_spin": [{"atom": "Zr101", "spin": 0.42, "bonds": "O at 2.07, O at 2.09, O at 2.21, O at 2.29, O at 2.33, O at 2.33, O at 2.50 Å"}, {"atom": "Zr93", "spin": 0.26, "bonds": "O at 2.02, O at 2.08, O at 2.15, O at 2.18, O at 2.19, O at 2.23, O at 2.25 Å"}], "other_minima": [{"uncorrected_energy_over_this_in_hse06_ev": 0.11, "unpaired_electrons": 1}, {"uncorrected_energy_over_this_in_hse06_ev": 0.24, "unpaired_electrons": 1}], "unpaired_electrons_tried_in_either_method": [1], "starts": {"HSE06": 6, "r²SCAN": 11}, "largest_force_ev_per_angstrom": 0.011, "relaxed_positions_of_atoms_that_moved_over_0.15_angstrom": {"O21": [8.57, 6.88, 11.61], "O42": [9.24, 10.81, 1.11]}}, {"charge": "−2", "unpaired_electrons": 0, "carriers": "bound", "lowest_of_the_charges_tried_at_fermi_levels": "above 4.71 eV", "correction_included_in_hse06_ev": 0.39, "trapped_pairs": [{"what": "a pair of electrons", "mainly_on": [{"atom": "Zr107", "share": 0.22, "bonds": "O at 2.10, O at 2.17, O at 2.17, O at 2.24, O at 2.24, O at 2.28, O at 2.59, O at 2.61 Å"}, {"atom": "Zr100", "share": 0.15, "bonds": "O at 2.13, O at 2.16, O at 2.17, O at 2.18, O at 2.19, O at 2.21, O at 2.26 Å"}, {"atom": "Zr95", "share": 0.11, "bonds": "O at 1.97, O at 2.00, O at 2.11, O at 2.12, O at 2.29, O at 2.46 Å"}]}], "unpaired_electrons_tried_in_either_method": [0], "starts": {"HSE06": 1, "r²SCAN": 16}, "largest_force_ev_per_angstrom": 0.017, "relaxed_positions_of_atoms_that_moved_over_0.15_angstrom": {"Al5": [7.33, 2.59, -0.32], "Al12": [5.6, 7.27, 3.16], "Al14": [8.4, 4.94, 7.99], "O22": [9.2, 9.16, 5.65], "O23": [6.9, 4.84, 6.96], "O26": [4.71, 6.06, 2.13], "O27": [8.92, 6.2, 6.75], "O28": [6.32, 1.04, -0.32], "O29": [7.24, 1.72, 1.94], "O31": [5.48, 0.06, 2.21], "O35": [9.33, 4.04, 2.15], "O38": [6.84, 0.97, 4.95], "O49": [7.59, 3.06, 8.48], "O50": [1.84, 8.0, 4.59], "O55": [0.74, 6.65, 7.68], "O71": [8.92, 2.73, 10.45], "O76": [3.15, 2.6, 4.96], "O77": [5.7, 3.17, 5.53], "O83": [5.93, 3.8, 2.85], "Zr91": [4.3, 4.07, 4.17], "Zr95": [7.3, 2.5, 3.79], "Zr100": [4.74, 1.23, 5.5], "Zr102": [7.1, 9.64, 5.28], "Zr103": [10.31, 7.43, 6.1], "Zr104": [9.75, 2.11, 8.52], "Zr107": [5.04, 2.11, 1.69]}}]}